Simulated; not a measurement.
{"formula": "V2CoPtH", "space_group": "P4/mmm", "property": "relaxed structure and formation energy", "method": {"name": "r²SCAN", "program": "dft", "known_error": "On magnetic metals in our tests, it missed measured formation enthalpies by 0.08 eV per atom and volumes by 2% on average. Its competing phases and elements may have used any of our builds. Put on one zero, their energies agreed within 0.13 meV per atom in nine of ten, but about one magnetic run in fifty ended in another state."}, "notes": ["A learned potential took the relaxation's first steps, and DFT finished it. No distortion of lower symmetry was looked for, except any that an order of spins or orbitals brings, so the crystal may be unstable against one.", "The values with spin–orbit coupling rest on a further run, with no atom moved and the spins started along c. All the others leave it out.", "The hull is built from a list of measured and predicted phases of these elements, in the same method. Most of those were relaxed by a learned potential and then loosely by DFT, which in a few left the potential's cell as it was.", "In our tests the cohesive energies of 22 transition metals missed by 0.4 eV per atom on average, and a compound carries its elements' errors in proportion.", "The states at the Fermi level are averaged over about 0.1 eV.", "The formation energy leaves out zero-point energy, which matters with so much hydrogen.", "Our list of phases has no other structure of this formula, so none was compared.", "r²SCAN can give a metal moments that are too large, or that the real one lacks, and can choose the wrong order.", "r²SCAN puts the magnetic metals Cr, Fe and Co too low in energy beside many of their compounds, so this crystal's energy above the hull may be too high."], "values": {"formation_energy_eV_per_atom": -0.353, "energy_above_hull_meV_per_atom": 33, "cohesive_energy_eV_per_atom": 4.77, "band_gap_eV": 0.0, "states_at_fermi_level_per_eV_per_atom": 0.46, "unenhanced_sommerfeld_coefficient_mJ_per_K2_per_mol_of_atoms": 1.09, "density_g_per_cm3": 11.01, "volume_Å3_per_atom": 10.76, "magnetic_order": "ferrimagnetic", "kind_of_order_is_decided_in_this_method": true, "net_moment_μB_per_formula_unit": 0.04, "formation_energy_with_spin_orbit_eV_per_atom": -0.355, "band_gap_with_spin_orbit_eV": 0.0, "states_at_fermi_level_with_spin_orbit_per_eV_per_atom": 0.47, "dimensions_of_bonding": 3, "is_polar": false, "nearest_neighbours_Å": {"Co–H": 1.88, "V–H": 1.89, "V–Pt": 2.67}, "neighbours": {"V": "2 H at 1.89 Å (180° apart), 4 Co at 2.67 Å, 4 Pt at 2.67 Å and 4 V at 2.68 Å", "Co": "2 H at 1.88 Å (180° apart), 8 V at 2.67 Å and 4 Pt at 2.68 Å", "Pt": "8 V at 2.67 Å and 4 Co at 2.68 Å [cuboctahedron]", "H": "2 Co at 1.88 Å and 4 V at 1.89 Å [HCo₂V₄ octahedron]"}, "shortest_distances_of_other_pairs_Å": {"Co–Co": 3.75, "Pt–Pt": 3.75}, "lowest_mixture_of_other_formulas": [{"formula": "VPt", "space_group": "Pmma", "share_of_atoms": 0.4, "formation_energy_eV_per_atom": -0.678, "structure_is_from": "the Materials Project"}, {"formula": "VH2", "space_group": "I4/mmm", "share_of_atoms": 0.3, "formation_energy_eV_per_atom": -0.282, "structure_is_from": "the Materials Project"}, {"formula": "VCo", "space_group": "Pm-3m", "share_of_atoms": 0.2, "formation_energy_eV_per_atom": -0.155, "structure_is_from": "the Materials Project"}, {"formula": "Co", "share_of_atoms": 0.1}], "energy_above_that_mixture_meV_per_atom": 33}, "structure": {"cell": {"a": 3.788, "c": 3.751}, "sites": [["V", "2e", 0, 0.5, 0.5], ["Co", "1a", 0, 0, 0], ["Pt", "1c", 0.5, 0.5, 0], ["H", "1b", 0, 0, 0.5]], "relaxed_in": "r²SCAN", "before_relaxation": {"source": "a calculated one from the Open Quantum Materials Database", "space_group": "P4/mmm", "cell": {"a": 3.758, "c": 3.759}, "sites": [["V", "2e", 0, 0.5, 0.5], ["Co", "1a", 0, 0, 0], ["Pt", "1c", 0.5, 0.5, 0], ["H", "1b", 0, 0, 0.5]]}}, "notes_on_the_results": {"notes": ["The formation energy is relative to bcc V, ferromagnetic fcc Co (lower in r²SCAN than its usual form), fcc Pt and H₂ molecules."]}, "run_times": {"relaxation_and_ground_state": ["The learned potential PET-OMat, first guess at the structure, which DFT may not use (5 atoms): 7 s on 4 vCPUs (Intel Xeon).", "r²SCAN single point, 10 runs: from 7 s (5 atoms, 864 k-points, light settings) to 36 s (10 atoms, 432 k-points, spin-polarised, light settings) on 4 vCPUs (Intel Xeon), summing to 3.4 min.", "r²SCAN single point (10 atoms, 800 k-points, spin-polarised): 28 s on 16 vCPUs (Intel Xeon).", "r²SCAN relaxation (5 atoms, 686 k-points, spin-polarised, 8 steps): 22 s on 4 vCPUs (Intel Xeon).", "r²SCAN relaxation, 3 runs (spin-polarised): from 18 s (5 atoms, 1,600 k-points, 4 steps) to 39 s (10 atoms, 350 k-points, 7 steps) on 16 vCPUs (Intel Xeon), summing to 95 s.", "r²SCAN single point with band energies (10 atoms, 800 k-points, bands at 317 k-points, spin-polarised): 29 s on 16 vCPUs (Intel Xeon).", "r²SCAN single point with density of states (10 atoms, 216 k-points, 1,728-point k-mesh for the density of states, spin-polarised): 21 s on 16 vCPUs (Intel Xeon).", "r²SCAN+SOC single point with density of states (10 atoms, 216 k-points, 1,728-point k-mesh for the density of states): 60 s on 16 vCPUs (Intel Xeon).", "Together these used 78 vCPU-minutes."]}}